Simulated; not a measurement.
{"formula": "V4Zn", "space_group": "I4/mmm", "property": "orbital make-up of the electronic states", "method": {"name": "r²SCAN, with Löwdin's projections of the states", "program": "our DFT code", "known_error": "In our tests on 61 crystals, our DFT code and VASP agreed within 0.05 eV on a centre and 1 point on a share nine times in ten, but another choice of orbitals often changes a share by 10 to 60% of itself, and typically moves a centre by 0.1 eV, or by 0.3 for an early metal's d and 0.7 for a metal's p."}, "notes": ["Our DFT code projects the states on free atoms' orbitals, made orthogonal by Löwdin's method, and our own script averages over energy, so counts and shares are approximate.", "A shell's centre is the mean energy of the middle 80% of its filled states, over all its element's atoms, and its marks are the means around their 10% and 90% points. Its count includes its share of the bonds, so a formally empty shell has one too.", "In our tests against measurement (in arXiv:1505.05245 and arXiv:2007.11150), r²SCAN put the d states of Zn and Cd 1.6 to 3.2 eV too high.", "Energies are from the Fermi level, and states are counted down to −17 eV. A shell may have gaps between its marks, so its centre is a mean and needn't be a level. Weight in a distant band can pull a mark far out, and the centre too.", "Densities of states are of both spins, and are converged to about 5%, except beside narrow peaks and in dips. Those at the Fermi level are averaged over about 0.1 eV, so beside a steep edge they take in its tail.", "The rest of the states lies in shells that aren't named, such as most elements' outer s, or in no orbital, as between the atoms. Most metals' empty p shells aren't projected on, so their neighbours' counts and shares take in part of that weight.", "The remaining notes are on the crystal's structure and ground state.", "r²SCAN can give a metal moments that are too large, or that the real one lacks, and can choose the wrong order."], "caution": "The crystal's structure or ground state is in some doubt; see the notes after the results.", "values": {"filled_shells": {"V 3d": {"electrons_per_atom": 4.0, "centre_eV": -1.55, "lower_mark_eV": -3.1, "upper_mark_eV": -0.4}, "Zn 3d": {"electrons_per_atom": 9.9, "centre_eV": -7.18, "lower_mark_eV": -7.4, "upper_mark_eV": -6.9}}, "states_at_the_fermi_level_per_eV_per_atom": 1.0, "mean_states_per_eV_per_atom_in_ranges_from_the_fermi_level": {"−1.5 to 0 eV": 1.31, "−0.3 to 0 eV": 1.13, "0 to 0.3 eV": 0.84, "0 to 1.5 eV": 0.94}, "shares_at_the_fermi_level_percent": {"V 3d": 83, "the rest": 17}, "states_at_the_fermi_level_per_eV_per_atom_of_its_element": {"V 3d": 1.03, "Zn 3d": 0.024}}, "structure": {"cell": {"a": 3.036, "c": 14.903}, "sites": [["V", "4e", 0, 0, 0.2014], ["V", "4e", 0, 0, 0.3951], ["Zn", "2a", 0, 0, 0]], "relaxed_in": "r²SCAN", "starting_structure": "a calculated one from the Alexandria database"}, "ground_state": {"method": "r²SCAN", "program": "our DFT code", "energy_above_hull_meV_per_atom": 17, "magnetic_order": "antiferromagnetic"}, "notes_on_the_results": {"notes": ["Within 1.5 eV of the Fermi level the density of states, per eV and atom and averaged over about 0.1 eV, is highest (1.76) at −1.10 eV. It stays above half of that from −1.93 to −0.63 eV, which reaches beyond those 1.5 eV. Within 1.5 eV of the Fermi level it is lowest (0.49) at +0.40 eV.", "The remaining notes are on the crystal's structure and ground state.", "In its magnetic order, a distortion strains the crystal by up to 0.6%, which is averaged out in the structure that is given."]}, "run_times": {"this_property": ["Our DFT code, r²SCAN single point with density of states (10 atoms, 648 k-points, 3,840-point k-mesh for the density of states, spin-polarised): 57 s on 16 vCPUs (AMD EPYC)."]}}